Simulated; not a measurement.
{"step": "CHCHCHCHCCHC* + O* → CCHCHCHCCHC* + OH*", "face": "Ru(10-11)", "about": "Part of a network of reactions for the thermal atomic layer deposition of Ru on itself. The slab was cut from the crystal at rev-vdW-DF2's lattice (a = 2.711, c = 4.276 Å), and is 6.5 Å thick, with its lowest 50% of atoms held. In rev-vdW-DF2 its surface energy is 10% above that of the lowest face that was tried, (0001). In rev-vdW-DF2's tests of this slab with Cl, CO and an adatom, a finer k-mesh than the energies' moved an energy of adsorption by up to 0.02 eV (1.0%), a wider cell (where the site was the same) by 0.008 eV (0.4%), and more held layers by 0.09 eV (4.8%), where the percentages are of those energies' mean size.", "method": "Plane-wave PAW DFT in our DFT code. rev-vdW-DF2 made the structures and vibrations, from starts that learned potentials proposed, and r²SCAN+rVV10, optB88-vdW and RPBE are single points on those structures. optB88-vdW is close kin to rev-vdW-DF2, so their agreement shows little, and RPBE has no dispersion, so it binds large fragments too weakly. A star marks what is adsorbed. Each fragment is alone in its cell on a clean face, where a film that grows is crowded and rough. Energies are electronic, with no zero-point energy unless they say so. The slab is Ru56, with its lowest 28 atoms held, in a cell of 0.93 nm² by 22.5 Å, with a dipole correction. Its k-mesh is 2×2 shifted for structures and 3×3 for energies, which are extrapolated from a Gaussian smearing of 0.2 eV. Each energy had a search for lower electronic states. rev-vdW-DF2's also tested for a magnet, and the other methods have spin only where it found one. Wavenumbers are with the slab held still, so by the reduced mass the stretch of a bond to one of its atoms is too low, by up to about half where that atom is much the lighter. Reactants and products are each at their lowest found, and apart, from runs that aren't among those timed here. Atoms count as bonded within 1.22 times the sum of their covalent radii plus 0.1 Å, and hollows of different stacking aren't told apart.", "search": "The learned potential PET-MAD began 18 scans and 40 guesses with the bonds half made, and refined the lowest, which it also tried at 24 other places. Another learned potential climbed from 32 copies of the lowest tops. DFT tried 3 of the lowest paths, and a lower one may exist. Moves between sites and conformers are taken to be faster than the step. One calculator jumped between all these structures, which is the likely cause of any warning on its trajectory's energy.", "known_errors": ["Against 15 barriers of small molecules on Ru, Rh, Ir and NiAl, derived from measurements (three are those of functionals that match molecular beams, one of them RPBE), the mean absolute error was 0.41 eV (46% of the mean size) in rev-vdW-DF2, 0.50 (55%) in r²SCAN+rVV10, 0.35 (39%) in optB88-vdW and 0.16 (18%) in RPBE. On average rev-vdW-DF2 put the 7 from the gas 0.56 eV (77%) too low, the 5 splittings on the surface 0.29 eV (31%) too low and the 3 recombinations 0.28 eV (22%) too high. In rev-vdW-DF2, 29 differences between them of over 0.2 eV (0.87 on average) were 58% off, and 86% had the right sign. So rev-vdW-DF2 missed our pass mark (0.2 eV and 25%, with differences under 50% off and 85% right in sign). RPBE met it. Trends between faces are barely tested. No measured case had a halogen, a precursor or a large ligand, or was on Mo or a silicide.", "A random 162 steps were searched again on PET-MAD alone, about three times as hard and from another seed. In rev-vdW-DF2 its top was over 0.1 eV lower (about 14% of a typical barrier) in 24, and that much higher in 11. Only 10 of the lower ones were converged saddles that lead to the products, and those were at most 0.5 eV lower.", "As a test of the program alone, VASP made r²SCAN+rVV10 single points on the same structures for 1099 steps of smaller fragments without spin. Its barriers differed from our DFT code's by a mean 0.004 eV (0.6% of their mean size), and by at most 0.03."], "outcome": "The top is a saddle that was converged on DFT's forces, with a negative curvature along its mode. DFT relaxations from its two sides gave the structures before and after it. Those could stop at 0.05 eV/Å, so either may be a shelf and no true minimum.", "top_above_the_reactants_eV": {"rev-vdW-DF2": 1.33, "r²SCAN+rVV10": 1.44, "optB88-vdW": 1.32, "RPBE": 1.32, "range": "0.12 eV, 9% of their mean size (0.12 eV without RPBE)"}, "reaction_energy_eV": {"rev-vdW-DF2": -0.08, "r²SCAN+rVV10": -0.19, "optB88-vdW": -0.02, "RPBE": -0.08, "range": "0.17 eV, of values near zero (0.17 eV without RPBE)", "signs": "too near zero to tell"}, "rates": {"about": "By transition-state theory, at kT/h over the highest in free energy of the top and the two sides, with no tunnelling, diffusion or count of equivalent paths. Where two fragments meet, a constant is per site, and is to be multiplied by both coverages. The adsorbate's atoms vibrate harmonically on a rigid slab, with imaginary modes and those under 50 cm⁻¹ raised to that, which understates the entropy of what is loosely bound.", "°C": [200, 300, 400], "forward": {"rev-vdW-DF2_zero_point_change_to_the_top_eV": -0.13, "rev-vdW-DF2_prefactor_over_the_top_at_300_°C_per_s": "8.9e+12", "log10_rate_constant_per_s": {"rev-vdW-DF2": [0.1, 2.4, 4.0], "r²SCAN+rVV10": [-1.0, 1.5, 3.2], "optB88-vdW": [0.3, 2.5, 4.1], "RPBE": [0.2, 2.5, 4.1], "range": [1.3, 1.0, 0.9], "range_without_RPBE": [1.3, 1.0, 0.9]}}, "backward": {"rev-vdW-DF2_zero_point_change_to_the_top_eV": -0.13, "rev-vdW-DF2_prefactor_over_the_top_at_300_°C_per_s": "5.0e+12", "log10_rate_constant_per_s": {"rev-vdW-DF2": [-1.0, 1.4, 3.1], "r²SCAN+rVV10": [-3.3, -0.5, 1.5], "optB88-vdW": [-0.1, 2.1, 3.7], "RPBE": [-0.8, 1.5, 3.2], "range": [3.2, 2.6, 2.2], "range_without_RPBE": [3.2, 2.6, 2.2]}}}, "in_rev-vdW-DF2": {"apart": {"CHCHCHCHCCHC*": "C to 3 Ru; C to 1 Ru (×3); C to 2 Ru (×3)", "O*": "O to 3 Ru", "CCHCHCHCCHC*": "C to 3 Ru (×2); C to 1 Ru (×4); C to 4 Ru", "OH*": "O to 3 Ru"}, "along_the_path": {"before": {"eV_against_the_top_on_the_structures_mesh": -0.72, "parting_C11–H12_Å": 1.1, "forming_H12–O13_Å": 2.31, "bonded": "C to 4 Ru; C to 1 Ru (×4); C to 2 Ru (×2); O to 2 Ru"}, "top": {"eV_against_the_top_on_the_structures_mesh": 0.0, "parting_C11–H12_Å": 1.36, "forming_H12–O13_Å": 1.23, "bonded": "C to 4 Ru; C to 1 Ru (×3); C to 2 Ru (×2); O to 2 Ru"}, "after": {"eV_against_the_top_on_the_structures_mesh": -1.07, "parting_C11–H12_Å": 2.98, "forming_H12–O13_Å": 0.98, "bonded": "C to 4 Ru (×2); C to 1 Ru (×3); C to 2 Ru (×2); O to 2 Ru"}}, "at_the_top": {"bonds_to_the_slab_Å": {"C1–Ru(s)": [2.08, 2.15, 2.16, 2.3], "C2–Ru(s)": [2.22], "C4–Ru(s)": [2.07, 2.22], "C5–Ru(s)": [2.19], "C7–Ru(s)": [2.29], "C11–Ru(s)": [2.02, 2.03], "O13–Ru(s)": [1.99, 2.01]}, "own_bonds_Å": {"C1–C2": 1.45, "C2–C4": 1.46, "C4–C5": 1.45, "C5–C7": 1.44, "C7–C9": 1.46, "C9–C11": 1.4, "C11–H12": 1.36, "H12–O13": 1.23}, "bader_charge_e": -1.93, "bader_charges_e": {"C1": -0.57, "C2": -0.08, "C4": -0.24, "C5": -0.1, "C7": -0.11, "C9": -0.07, "C11": -0.48, "O13": -0.9}, "work_function_eV": {"clean": 5.2, "with_it": 4.63}, "d_band_centre_of_the_bonded_atoms_when_clean_eV": -1.38, "largest_move_of_a_slab_atom_Å": 0.15, "wavenumbers_cm-1": "1436i 122 181 244 270 291 332 357 386 403 426 436 472 501 526 540 569 584 740 763 796 835 894 920 1029 1042 1102 1114 1150 1172 1239 1265 1325 1356 1385 2963 3002 3009 3069", "structure_Å": "C1 0.00 0.00 0.91; C2 0.75 -0.84 1.82; H3 0.23 -1.46 2.58; C4 2.17 -1.07 1.60; C5 2.85 -2.22 2.15; H6 2.28 -2.94 2.76; C7 4.29 -2.38 2.12; H8 4.68 -3.26 2.64; C9 5.22 -1.27 1.98; H10 6.16 -1.34 2.53; C11 4.79 -0.05 1.42; H12 4.86 1.29 1.68; O13 4.78 2.48 1.40; Ru(s) 1.08 1.34 -0.25; Ru(s) 1.06 -1.45 -0.28; Ru(s) -1.50 1.29 0.09; Ru(s) -1.56 -1.43 0.01; Ru(s) 3.23 -0.05 0.14; Ru(s) 3.31 -2.84 0.11; Ru(s) 5.92 -0.08 -0.26; Ru(s) 5.97 2.65 -0.19; Ru(s) 3.27 2.66 0.09"}}, "run_times": ["a search for a fragment's poses with the learned potential PET-MAD (68 atoms): 638 s on 16 vCPUs (Intel Xeon).", "a search for a step's saddles with the learned potential PET-MAD (69 atoms): 1,124 s on 16 vCPUs (AMD EPYC).", "rev-vdW-DF2 search for a saddle and its ends in our DFT code, with the learned potential PET-MAD choosing the steps, 2 runs (69 atoms): 325 to 484 s each on 16 vCPUs (AMD EPYC).", "rev-vdW-DF2 relaxation of a slab in our DFT code (56 atoms): 27 s on 16 vCPUs (AMD EPYC).", "rev-vdW-DF2 single point on a slab in our DFT code, with a search for lower electronic states, 3 runs (56 to 69 atoms): 19 to 247 s each on 16 vCPUs (AMD EPYC).", "r²SCAN+rVV10 single point on a slab in our DFT code, with a search for lower electronic states, 2 runs (56 to 69 atoms): 134 to 399 s each on 16 vCPUs (AMD EPYC, Intel Xeon).", "optB88-vdW single point on a slab in our DFT code, with a search for lower electronic states, 2 runs (56 to 69 atoms): 45 to 63 s each on 16 vCPUs (AMD EPYC, Intel Xeon).", "RPBE single point on a slab in our DFT code, with a search for lower electronic states, 2 runs (56 to 69 atoms): 46 to 65 s each on 16 vCPUs (AMD EPYC, Intel Xeon).", "searches for saddles and their ends with a learned potential, and not DFT (69 atoms): 14 s on one shared H100.", "rev-vdW-DF2 force constants of an adsorbate by finite differences in our DFT code, 3 runs (69 atoms): 324 to 996 s each on 16 vCPUs (AMD EPYC, Intel Xeon)."]}